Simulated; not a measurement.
{"formula": "P2O5", "space_group": "Pnma", "property": "electronic permittivity and Born charges", "method": {"name": "HSE06 perturbation theory, with the ions held, on the structure from r²SCAN+rVV10", "program": "dft", "known_error": "In our tests of HSE06 on 19 crystals without moments, the electronic permittivity was typically 2% from the measured one, and at worst 35% too low."}, "notes": ["The indices and the reflectance, at normal incidence, hold well below the gap and above the vibrations, and the polarisability is by Clausius and Mossotti's relation. A single permittivity is a mean over directions, and the single index and the reflectance follow from the mean electronic permittivity. The principal indices are listed lowest first, and the birefringence is their spread.", "Tensors have x along a and y in the plane of a and b, and a Born tensor is that of the atom at its site's listed position, with a row for each direction of the field. An element's sites are numbered in the structure's order.", "The structure's stability wasn't tested in HSE06.", "The remaining notes are on the crystal's structure and ground state.", "The gap in r²SCAN+rVV10 is typically 20 to 30% too narrow, by our tests."], "values": {"electronic_permittivity": 2.58, "refractive_index": 1.61, "principal_refractive_indices": [1.599, 1.599, 1.624], "birefringence": 0.026, "reflectance_below_the_gap": 0.054, "electronic_polarisability_Å3_per_formula_unit": 6.53, "electronic_permittivity_tensor": [[2.56, 0, 0], [0, 2.64, 0], [0, 0, 2.56]], "born_charges_e": [{"site": "P1", "mean": 3.94, "tensor": [[3.6, 0, 0.64], [0, 4.41, 0], [-0.49, 0, 3.8]]}, {"site": "P2", "mean": 3.84, "tensor": [[3.43, 0, -0.65], [0, 4.26, 0], [-0.84, 0, 3.82]]}, {"site": "O1", "mean": -1.12, "tensor": [[-1.19, 0, -0.02], [0, -1.06, 0], [0.03, 0, -1.13]]}, {"site": "O2", "mean": -1.78, "tensor": [[-1.48, 0, 0.9], [0, -0.96, 0], [1.13, 0, -2.9]]}, {"site": "O3", "mean": -1.32, "tensor": [[-1.59, 0, 0.33], [0, -1.27, 0], [0.07, 0, -1.09]]}, {"site": "O4", "mean": -1.78, "tensor": [[-1.39, 0.78, -0.35], [1.01, -2.69, 0.71], [-0.41, 0.76, -1.25]]}]}, "measured": ["Measured: refractive index 1.545 (orthorhombic, form of density 3.0 g/cm3).", "Measured: refractive index 1.529 (orthorhombic, form of density 3.05 g/cm3).", "Measured on P2O5 (orthorhombic (metastable), Fdd2): size of the birefringence 0.044.", "Measured on P2O5 (tetragonal): size of the birefringence 0.025."], "structure": {"cell": {"a": 9.1, "b": 4.899, "c": 7.108}, "sites": [["P", "4c", 0.0943, 0.25, 0.1581], ["P", "4c", 0.2619, 0.25, 0.7972], ["O", "4c", 0.1425, 0.25, 0.6635], ["O", "4c", 0.2257, 0.25, 0.0146], ["O", "4c", 0.4443, 0.25, 0.4133], ["O", "8d", 0.1299, 0.0017, 0.2905]], "relaxed_in": "r²SCAN+rVV10", "starting_structure": "a measured one from the Crystallography Open Database"}, "ground_state": {"method": "r²SCAN+rVV10", "program": "dft", "energy_above_hull_meV_per_atom": 0, "magnetic_order": "none"}, "notes_on_the_results": {"notes": ["Light that passes straight through the layers has indices of 1.599 and 1.624, which differ by 0.025."]}, "run_times": {"this_property": ["HSE06 single point (28 atoms, 12 k-points): 12 s on 16 vCPUs (AMD EPYC).", "HSE06 DFPT permittivity and Born charges with their ground state (28 atoms, 12 k-points): 5.7 min on 16 vCPUs (AMD EPYC).", "Together these used 94 vCPU-minutes."]}}